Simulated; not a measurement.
{"formula": "GaAl7N8", "space_group": "Cm", "property": "a dopant's or impurity's charge states, levels and formation energy", "of": {"defect": "interstitial Au"}, "series": ["Guests between the atoms in GaAl7N8 (Cm)", "Au between the atoms in different crystals"], "results": {"r²SCAN": {"method": {"name": "r²SCAN supercell at one k-point, searched from several starting structures in PBEsol, corrected for its size, and set against HSE06's band edges, with the energies of the states that are stable or nearly so from a larger supercell of 128 atoms", "program": "VASP 6.6.1 for the supercells and the alignment of the band edges, and our DFT code for the host's permittivities, gap in HSE06 and competing phases, with our own scripts for the search, the relaxations and the size correction", "known_error": "As it's run here, against 10 measured levels of interstitials (all in Si or Ge), this method was 0.08 eV off on average, or 7% of the gap (18% at worst), where guessing mid-gap is 27% off. Any that it didn't find in the gap (2) count as at its edge. That passed our mark. As it's run here, against 33 measured levels of 4d and 5d metals on a site (21 in Si or Ge), this method was 0.18 eV off on average, or 14% of the gap (35% at worst), and mostly too high, where guessing mid-gap is 26% off. Any that it didn't find in the gap (5) count as at its edge. That passed our mark. The tests of the method as it's run here weren't blind: the calculation, and our rules for which values count, were refined after results on those cases had been seen, though nothing was fitted to them. Formation energies were checked only for 8 interstitial 3d metals in Si, and were 0.43 eV (16%) from measured ones on average, and mostly too low.", "formation_energies": "They are VASP's, all lowered by 0.01 eV, which is our DFT code's difference from it on single points at a charge of +1, each with its own elements. That is because VASP's PAW files here are lighter."}, "values": {"host_band_gap_in_HSE06_eV": 5.23, "stable_charges": [1, 0, -1], "further_charges_may_be_stable": true, "transition_levels": [{"charges": "+1/0", "above_valence_band_eV": 4.34, "below_conduction_band_eV": 0.89}, {"charges": "0/-1", "above_valence_band_eV": 4.34, "below_conduction_band_eV": 0.89}], "formation_energy_with_fermi_level_at_valence_band_top_eV": {"+1": 5.8, "0": 10.14, "-1": 14.48, "-2": 20.24, "-3": 25.56}, "formation_energy_with_fermi_level_in_mid_gap_eV": 8.42, "growth_for_these_energies": {"favours_the_defect": "most", "chemical_potentials_from_elements_at_0_K_eV": {"Au": -0.17}, "in_equilibrium_with": ["N₂ gas at 1000 K and 1 bar", "solid AuGa from the Materials Project", "solid GaN from the Materials Project"]}, "unpaired_electrons": {"+1": 0, "0": 1, "-1": 0}, "capture_of_a_carrier": {"charge_before": 0, "captures": "hole", "zero_phonon_line_eV": 4.34, "relaxation_energy_eV": 1.22, "mean_phonon_energy_meV": null, "huang_rhys_factor": null, "classical_barrier_to_nonradiative_capture_eV": null, "emission_peak_if_radiative_eV": 3.12, "emission_width_at_300_K_eV": 0.73}}, "bader_charges": {"method": "Bader's partition of r²SCAN's density in our DFT code, on VASP's structures and spins, in units of e. They are usually much smaller than formal charges.", "by_the_cell's_charge": {"+2": {"guest": 0.04, "nearest_neighbours": [{"element": "Al", "count": 1, "mean_charge": 2.5, "in_the_perfect_crystal": 2.5}, {"element": "N", "count": 2, "mean_charge": -1.86, "in_the_perfect_crystal": -2.39}]}, "+1": {"guest": -0.17, "nearest_neighbours": [{"element": "Al", "count": 2, "mean_charge": 2.49, "in_the_perfect_crystal": 2.5}, {"element": "N", "count": 2, "mean_charge": -2.09, "in_the_perfect_crystal": -2.5}]}, "0": {"guest": -0.72, "nearest_neighbours": [{"element": "Al", "count": 3, "mean_charge": 2.49, "in_the_perfect_crystal": 2.5}, {"element": "N", "count": 2, "mean_charge": -2.16, "in_the_perfect_crystal": -2.4}]}, "−1": {"guest": -0.93, "nearest_neighbours": [{"element": "Ga", "count": 1, "mean_charge": 1.42, "in_the_perfect_crystal": 1.65}, {"element": "Al", "count": 3, "mean_charge": 2.49, "in_the_perfect_crystal": 2.5}, {"element": "N", "count": 2, "mean_charge": -2.26, "in_the_perfect_crystal": -2.4}]}}}, "second_code": {"method": "Our DFT code repeated the stable states in r²SCAN as single points on VASP's structures and spins, with its own PAW files and its own energies of the elements. It then searched each for a lower electronic state, with the spin free and the atoms held. The structures, the band edges, any change in a larger supercell and any hydrogen-like estimate are taken from the first calculation, so those aren't checked.", "levels_above_valence_band": {"(+1/0)": {"VASP_eV": 4.34, "dft_eV": 4.35, "difference_as_percent_of_the_gap": 0.1}, "(0/−1)": {"VASP_eV": 4.34, "dft_eV": 4.34, "difference_as_percent_of_the_gap": 0.0}}, "formation_energy_from_the_elements_in_mid_gap": {"VASP_eV": 8.25, "dft_eV": 8.24, "difference_as_percent": -0.1}, "search_by_charge": {"+2": "It found no state more than 0.05 eV lower.", "+1": "It found no state more than 0.05 eV lower.", "0": "It found no state more than 0.05 eV lower.", "−1": "It found no state more than 0.05 eV lower."}}, "g0w0": {"method": "Our DFT code ran G₀W₀ from r²SCAN, without spin–orbit coupling, on the host's own cell, with a k-mesh of 3×3×3, and on the defect's closed shells, with the supercell's 64 sites and one k-point. A closed shell's quasiparticle gives the level with the atoms held, and our own code corrects that for the cell's size, taking its charge as a point. VASP's energy of the relaxation that follows is added where an electron leaves, and subtracted where one arrives. A level that takes several electrons at once is the mean of its steps. These levels weren't converged in the cell's size or checked against measurements, and a d or f level can depend strongly on the functional from which G₀W₀ starts.", "host's_gap_eV": 5.96, "levels": {"(+1/0)": {"r²SCAN's_level_as_percent_of_HSE06's_gap": 83, "G₀W₀'s_level_above_its_valence_band_eV": 4.65, "as_percent_of_its_gap": 78, "steps": [{"from_charge": 1, "to_charge": 0, "G₀W₀'s_level_with_the_atoms_held_eV": 5.79, "r²SCAN's_relaxation_energy_in_the_first_supercell_eV": 1.36, "change_in_a_larger_supercell_eV": 0.21}]}, "(0/−1)": {"r²SCAN's_level_as_percent_of_HSE06's_gap": 83, "G₀W₀'s_level_above_its_valence_band_eV": 4.56, "as_percent_of_its_gap": 77, "steps": [{"from_charge": -1, "to_charge": 0, "G₀W₀'s_level_with_the_atoms_held_eV": 3.19, "r²SCAN's_relaxation_energy_in_the_first_supercell_eV": 1.15, "change_in_a_larger_supercell_eV": 0.22}]}}}}, "HSE06": {"method": {"name": "HSE06 supercell at one k-point, with the atoms relaxed from where r²SCAN left them after a search in PBEsol, and corrected for its size, with r²SCAN's changes of energy in a larger supercell of 128 atoms", "program": "Our DFT code, after the semilocal runs in VASP 6.6.1, with our own scripts for the search, the relaxations and the size correction", "known_error": "As it's run here, against 9 measured levels of interstitials (all in Si or Ge), this method was 0.13 eV off on average, or 12% of the gap (28% at worst), where guessing mid-gap is 26% off. Any that it didn't find in the gap (2) count as at its edge. That missed our pass mark, since it lacked over a fifth of the levels. It gave no value for 1 more. As it's run here, against 33 measured levels of 4d and 5d metals on a site (21 in Si or Ge), this method was 0.12 eV off on average, or 10% of the gap (32% at worst), and mostly too high, where guessing mid-gap is 26% off. Any that it didn't find in the gap (6) count as at its edge. That passed our mark. The tests of the method as it's run here weren't blind: the calculation, and our rules for which values count, were refined after results on those cases had been seen, though nothing was fitted to them."}, "values": {"host_band_gap_eV": 5.23, "stable_charges": [1, -1], "further_charges_may_be_stable": true, "transition_levels": [{"charges": "+1/-1", "above_valence_band_eV": 4.34, "below_conduction_band_eV": 0.89}]}}, "DD-RSH-CAM": {"method": {"name": "DD-RSH-CAM supercell at one k-point, with the atoms relaxed from where r²SCAN left them after a search in PBEsol, and corrected for its size, with r²SCAN's changes of energy in a larger supercell of 128 atoms", "program": "Our DFT code, after the semilocal runs in VASP 6.6.1, with our own scripts for the search, the relaxations and the size correction", "known_error": "As it's run here, against 9 measured levels of interstitials (all in Si or Ge), this method was 0.23 eV off on average, or 20% of the gap (54% at worst), and mostly too high, where guessing mid-gap is 26% off. Any that it didn't find in the gap (2) count as at its edge. That missed our pass mark, since it lacked over a fifth of the levels. It gave no value for 1 more. As it's run here, against 31 measured levels of 4d and 5d metals on a site (21 in Si or Ge), this method was 0.17 eV off on average, or 13% of the gap (32% at worst), and mostly too high, where guessing mid-gap is 25% off. Any that it didn't find in the gap (6) count as at its edge. That passed our mark. It gave no value for 2 more. The tests of the method as it's run here weren't blind: the calculation, and our rules for which values count, were refined after results on those cases had been seen, though nothing was fitted to them."}, "values": {"host_band_gap_eV": 5.99, "stable_charges": [1, -1], "further_charges_may_be_stable": true, "transition_levels": [{"charges": "+1/-1", "above_valence_band_eV": 4.98, "below_conduction_band_eV": 1.01}]}}}, "agreement": "The functionals r²SCAN, HSE06 and DD-RSH-CAM agree that this defect can turn positive (a donor level) or negative (an acceptor level), but not on its charges: in r²SCAN it is stable at a charge of +1, 0 and −1; in HSE06 and DD-RSH-CAM at +1 and −1. A level counts here however deep it is, and needn't dope the crystal. Further charges may be stable in each. The one level that can be compared is (+1/−1): HSE06 and DD-RSH-CAM put it 83% and 83% of the way up their gaps, and differ by under 1% of the gap. These results aren't independent: the hybrids start from r²SCAN's structures and spins, or from each other's, and try no other charge, and r²SCAN takes HSE06's band edges.", "formation_energy_from_the_elements_in_mid_gap": {"about": "The guest comes from its element at 0 K, and any atom that it replaces returns to its own, so no compound limits their chemical potentials. The Fermi level is in the middle of HSE06's gap, and each method has its own lowest charge there. The elements have r²SCAN's structures and magnetic orders in each method, but for weak moments and moves worth under 0.05 eV, and any change that r²SCAN found in a larger supercell is added in each. Unless it's noted otherwise, the r²SCAN and rev-vdW-DF2 values are VASP's, shifted by our DFT code's difference from it on single points in r²SCAN. The HSE06 value comes from the same code and supercells as its levels, with no dispersion forces. The rev-vdW-DF2 value comes from single points in VASP on r²SCAN's structures and spins, at each charge within 0.5 eV of the lowest in r²SCAN. HSE06's and rev-vdW-DF2's formation energies haven't been checked against measurements.", "r²SCAN": {"program": "VASP, shifted towards our DFT code", "charge": 1, "energy_eV": 8.24}, "HSE06": {"program": "our DFT code", "charge": 1, "energy_eV": 8.19, "by_charge_with_fermi_level_at_valence_band_top_eV": {"+1": 5.58, "−1": 14.26}}, "rev-vdW-DF2": {"program": "VASP, shifted towards our DFT code", "charge": 1, "energy_eV": 8.26}, "agreement": {"on_the_sign": "they agree", "spread_eV": 0.07, "spread_as_percent_of_the_mean_size": 1}}, "explaining_quantities": {"about": "These are for the first supercell, and the charges that came out stable, except those whose energy is only an estimate. Each functional relaxes from the last one's structure, and stops once it's predicted to gain under 8 meV more (16 in r²SCAN, after its first step), so distances may be a few hundredths of an Å off its own minimum, or still the last one's. One k-point can split bonds that should be equal, by as much as 6% for a soft centre in a narrow gap, and so a splitting of that size doesn't show a real distortion. A guest's move off its site may be false too. Orbitals are Kohn–Sham ones at the supercell's one k-point, which misses the band edges, and count from that functional's own valence-band top with no correction for the cell's charge, so they aren't transition levels. The nearest atoms needn't all be bonded.", "host_band_edges_on_r²SCAN's_structure_with_the_mean_potentials_aligned": {"r²SCAN": {"valence_band_top_eV": 0.0, "conduction_band_bottom_eV": 4.48}, "HSE06": {"valence_band_top_eV": -0.63, "conduction_band_bottom_eV": 4.59}}, "host_static_permittivity_in_r²SCAN_principal_values": [8.0, 8.0, 9.3], "r²SCAN": {"moments_and_shares": "within VASP's atomic spheres", "by_charge": {"+2": {"is_settled": false, "nearest_atoms_Å": {"N": [1.92, 2.12], "Al": [2.29], "Ga": [2.39]}, "largest_move_of_a_host_atom_Å": 1.11, "the_cell's_moment_μB": 1, "moment_on_the_guest_μB": 0.09, "highest_filled_orbital": {"eV": 0.05, "percent_on_the_guest": 29}, "lowest_empty_orbital": {"eV": 0.96, "percent_on_the_guest": 16}}, "+1": {"nearest_atoms_Å": {"N": [1.96, 2.08], "Al": [2.21, 2.35]}, "largest_move_of_a_host_atom_Å": 1.18, "the_cell's_moment_μB": 0, "highest_filled_orbital": {"eV": 0.06, "percent_on_the_guest": 27}, "lowest_empty_orbital": {"eV": 4.77, "percent_on_the_guest": 33}}, "0": {"nearest_atoms_Å": {"N": [2.07, 2.53, 2.58], "Al": [2.23, 2.43, 2.46]}, "largest_move_of_a_host_atom_Å": 1.14, "the_cell's_moment_μB": 1, "moment_on_the_guest_μB": 0.25, "highest_filled_orbital": {"eV": 2.92, "percent_on_the_guest": 38}, "lowest_empty_orbital": {"eV": 3.75, "percent_on_the_guest": 40}}, "-1": {"nearest_atoms_Å": {"N": [2.14, 2.51, 2.66], "Al": [2.32, 2.34, 2.58, 2.66], "Ga": [2.34]}, "largest_move_of_a_host_atom_Å": 0.94, "the_cell's_moment_μB": 0, "highest_filled_orbital": {"eV": 2.5, "percent_on_the_guest": 26}, "lowest_empty_orbital": {"eV": 4.89, "percent_on_the_guest": 22}}}}, "HSE06": {"moments_and_shares": "Hirshfeld's and Voronoi's, in our DFT code", "by_charge": {"+2": {"is_settled": false, "nearest_atoms_Å": {"N": [1.9, 2.1], "Al": [2.3], "Ga": [2.39]}, "largest_move_of_a_host_atom_Å": 1.12, "the_cell's_moment_μB": 1, "moment_on_the_guest_μB": 0.11, "highest_filled_orbital": {"eV": 0.09, "percent_on_the_guest": 22}, "lowest_empty_orbital": {"eV": 1.85, "percent_on_the_guest": 11}}, "+1": {"nearest_atoms_Å": {"N": [1.95, 2.06], "Al": [2.22, 2.36]}, "largest_move_of_a_host_atom_Å": 1.19, "the_cell's_moment_μB": 0, "highest_filled_orbital": {"eV": 0.12, "percent_on_the_guest": 22}, "lowest_empty_orbital": {"eV": 5.66, "percent_on_the_guest": 16}}, "-1": {"nearest_atoms_Å": {"N": [2.12, 2.48], "Al": [2.32, 2.36, 2.59], "Ga": [2.33]}, "largest_move_of_a_host_atom_Å": 0.94, "the_cell's_moment_μB": 0, "highest_filled_orbital": {"eV": 2.7, "percent_on_the_guest": 20}, "lowest_empty_orbital": {"eV": 5.67, "percent_on_the_guest": 13}}}}, "DD-RSH-CAM": {"moments_and_shares": "Hirshfeld's and Voronoi's, in our DFT code", "by_charge": {"+3": {"is_settled": false, "nearest_atoms_Å": {"N": [2.17, 2.2, 2.2, 2.42, 2.54, 2.55], "Al": [2.5, 2.5, 2.52, 2.56]}, "largest_move_of_a_host_atom_Å": 0.97, "the_cell's_moment_μB": 2, "moment_on_the_guest_μB": 0.47, "highest_filled_orbital": {"eV": 0.11, "percent_on_the_guest": 19}, "lowest_empty_orbital": {"eV": 2.81, "percent_on_the_guest": 27}}, "+2": {"is_settled": false, "nearest_atoms_Å": {"N": [1.91, 2.1], "Al": [2.29], "Ga": [2.39]}, "largest_move_of_a_host_atom_Å": 1.12, "the_cell's_moment_μB": 1, "moment_on_the_guest_μB": 0.09, "highest_filled_orbital": {"eV": 0.14, "percent_on_the_guest": 23}, "lowest_empty_orbital": {"eV": 3.09, "percent_on_the_guest": 10}}, "+1": {"nearest_atoms_Å": {"N": [1.95, 2.06], "Al": [2.22, 2.36]}, "largest_move_of_a_host_atom_Å": 1.19, "the_cell's_moment_μB": 0, "highest_filled_orbital": {"eV": 0.16, "percent_on_the_guest": 22}, "lowest_empty_orbital": {"eV": 6.61, "percent_on_the_guest": 13}}, "-1": {"nearest_atoms_Å": {"N": [2.12, 2.5, 2.65], "Al": [2.32, 2.37, 2.6], "Ga": [2.34]}, "largest_move_of_a_host_atom_Å": 0.94, "the_cell's_moment_μB": 0, "highest_filled_orbital": {"eV": 2.93, "percent_on_the_guest": 21}, "lowest_empty_orbital": {"eV": 6.6, "percent_on_the_guest": 12}}}}}, "structure": {"host": {"relaxed_in": "r²SCAN", "relaxed_by": "our DFT code", "cell": {"a": 10.019, "b": 6.231, "c": 7.364, "beta": 132.87}, "sites": [["Ga", "2a", 0, 0, 0], ["Al", "2a", 0.0854, 0, 0.6667], ["Al", "2a", 0.5012, 0, 0.0005], ["Al", "2a", 0.5827, 0, 0.666], ["Al", "4b", 0.2511, 0.2502, 0.5008], ["Al", "4b", 0.3348, 0.2494, 0.1681], ["N", "2a", 0.3109, 0, 0.0007], ["N", "2a", 0.3929, 0, 0.6667], ["N", "2a", 0.8052, 0, 1], ["N", "2a", 0.8928, 0, 0.6602], ["N", "4b", 0.0613, 0.2506, 0.5008], ["N", "4b", 0.1471, 0.2548, 0.1709]], "starting_structure": "an ordered model of a disordered alloy, made by putting other elements into a structure from the Materials Project or the Crystallography Open Database and relaxing it with the learned potential PET-OMat"}, "defect_in_r²SCAN": {"supercell_vectors_Å": [[-5.009, -6.231, -5.396], [5.009, -6.231, 5.396], [-5.01, -6.231, 5.398]], "the_16_nearest_atoms_from_the_guest_by_charge_Å": {"+2, not settled": [["N", -1.58, 0.98, 0.45], ["N", 1.75, -0.96, -0.7], ["Al", 2.13, 0.78, 0.28], ["Ga", -1.73, -1.34, -0.96], ["N", -0.88, -2.59, 0.21], ["Al", 1.06, -2.53, 0.23], ["N", 1.82, 0.65, 2.1], ["Al", -1.66, 0.65, 2.25], ["Al", 1.08, -0.94, -2.52], ["N", -0.85, -0.98, -2.59], ["N", 1.76, 2.26, -0.72], ["Al", -1.64, 2.34, -0.77], ["N", -0.89, -0.92, 2.92], ["Al", 1.05, -0.9, 2.9], ["N", -0.89, 2.17, -2.47], ["Al", 1.04, 2.17, -2.46]], "+1": [["N", -1.84, 0.04, 0.68], ["N", 1.67, 0.04, -1.24], ["Al", 2.04, 0.05, 0.85], ["Al", -1.92, 0.05, -1.36], ["Al", 0.89, -1.53, -2.1], ["Al", 0.89, 1.61, -2.09], ["N", -1.08, -1.51, -2.12], ["N", 1.72, -1.57, 1.65], ["N", -1.07, 1.6, -2.11], ["Al", -1.81, -1.57, 1.6], ["N", 1.72, 1.67, 1.65], ["Al", -1.8, 1.66, 1.59], ["Ga", 0.88, -3.01, 0.65], ["N", -1.09, -3.02, 0.65], ["Ga", 0.88, 3.1, 0.65], ["N", -1.09, 3.11, 0.65]], "0": [["N", -1.94, -0.62, 0.39], ["Al", 2.11, -0.59, 0.39], ["Al", -1.79, -0.6, -1.54], ["Al", -1.78, 1.05, 1.33], ["N", 1.9, -0.59, -1.56], ["N", 1.91, 1.09, 1.35], ["Al", 1.01, 2.47, 0.37], ["Al", 1.02, 0.95, -2.31], ["N", -0.97, 2.54, 0.39], ["N", -0.99, 0.98, -2.38], ["Al", -1.71, -2.19, 1.3], ["N", 1.79, -2.19, 1.31], ["Al", -1.54, 2.53, -1.41], ["N", 1.61, 2.5, -1.4], ["Ga", 0.99, -2.1, -2.33], ["N", -1.01, -2.11, -2.36]], "-1": [["N", -1.66, 1.31, 0.3], ["Al", -1.86, -0.33, 1.35], ["Ga", 1.54, -1.74, 0.25], ["Al", 2.02, 1.14, 0.3], ["N", -1.66, -1.86, 0.29], ["Al", -1.58, 1.27, -1.6], ["N", -0.87, -0.3, -2.49], ["Al", 1.14, -0.32, -2.38], ["N", 2.29, -0.35, 1.43], ["N", 1.9, 1.26, -1.62], ["Al", -1.55, -1.84, -1.55], ["N", -0.86, -0.3, 2.97], ["Al", 1.15, -0.3, 2.91], ["N", 1.91, -1.9, -1.66], ["Al", -1.58, 2.87, 1.22], ["N", 1.84, 2.77, 1.18]]}}}, "notes": {"on all the methods": ["Charges from +5 to −3 were calculated, in a supercell of 64 atoms whose images lie 9.6 Å apart. There, at one mean-value k-point, away from Γ, VASP relaxed 318 defect structures with PBEsol, and then, with r²SCAN, the best at each charge that the defect held. A relaxation stops, often at its first step in the second functional, once it is predicted to gain under 4 meV more in the first or 8 meV in the second (16 after its first step), and that gain is counted. One that runs out of steps may have up to 50 meV left. The size correction (after Kumagai and Oba) uses a static permittivity of 8.0 to 9.3 by axis. Of the structures in PBEsol, 192 began from random places, at charges of +4, +3, +2, +1, 0, −1, −2 and −3, and two of these came to no usable end. An earlier best structure at each such charge was also relaxed further in PBEsol, towards a tolerance of 0.2 meV. Where PBEsol left other forms near the best there, the lowest few were relaxed in r²SCAN too. Last, nine in PBEsol began from the best structure of a nearby charge. That stage, with its finds carried to nearby charges, lowered the first supercell's own state by 0.09 eV at +1 and 0.15 eV at 0. Since the first supercell's size can decide between close structures, 15 more of them, at charges of +2, +1, 0, −1 and −2, were relaxed in r²SCAN in a larger one too. So was one that came of relaxing a winner's structure at a nearby charge in the first supercell, at a charge of +1. For the charge +2 such a structure lies 0.20 eV (4% of HSE06's gap) below the earlier choice there, and 0.03 eV above it in the first supercell. It takes that one's place in both cells. A structure that was replaced didn't go on to the hybrids, in which it could be the lower.", "Only its likeliest places and some random ones were calculated, so a lower one may have been missed.", "A guest that takes a host atom's site, and leaves that atom between the others, can count as this defect too, but the search often misses such forms. The values aren't compared with those of the two as separate defects, which may cost less.", "At a charge of 0, −1 and −2 the larger supercell changed the energy by far more than is usual, so the two cells may have relaxed to different structures, and the energies and levels there are less sure.", "Only the nearest neighbours are listed, so longer bonds may be left out.", "Every value leaves out spin–orbit coupling, which in r²SCAN hardly changes the host's gap. It is strong in the 5d shell of Au, so any level or spin that involves that shell is less sure.", "The host was relaxed with its symmetry kept. On a coarser k-mesh that both codes took, VASP's gap with the supercell's PAW files differs from our DFT code's in HSE06 by −0.008 eV (−0.2%), and in DD-RSH-CAM by −0.045 eV (−0.7%). The conduction-band bottom is set by our DFT code's gap, so depths below it from VASP's cells would change by as much against VASP's own.", "DD-RSH-CAM's share of exact exchange comes from the electronic permittivity in r²SCAN, and wasn't made self-consistent. Fitted to the screening in the random-phase approximation on r²SCAN's bands, its inverse range is 1.44 Å⁻¹.", "The search can still miss a lower structure. In 91 settled defects of a random sample, twelve further random starting structures at each charge that they held lowered the least energy at some Fermi level by over 0.1 eV in 11, in r²SCAN's first supercell. The median of those falls was 0.4 eV (17% of the gap), and the largest 1.9 eV. Counting unstable charges too, 27 of 424 states fell by over 0.1 eV. This record's search had one more round than was tested there, and how often that still misses a structure wasn't measured.", "At a charge of +1 and 0, the search's last stage replaced its earlier state, for a gain of under 0.5 eV. That earlier state could still be the lower in a larger supercell or a hybrid.", "To scale any error here, 0.1 eV is 1.9% of this crystal's gap in HSE06. The tests and other runs of ours that the methods' notes cite mostly used earlier builds of the programs."], "on r²SCAN": ["Aligned by the mean electrostatic potential, HSE06's valence-band top lies 0.63 eV below r²SCAN's, and its conduction-band bottom 0.11 eV above r²SCAN's, whose gap is 4.48 eV with the supercell's settings. Unless it is said below, a deep level stays put while those edges move, so its depth changes by that edge's shift.", "With r²SCAN, VASP also relaxed the states that are stable or nearly so in a larger supercell, of 128 atoms whose images lie 11.8 Å apart, and corrected them likewise. That changed their energies by +0.37 eV at +3, −0.01 eV at +2, +0.34 eV at +1, +0.55 eV at 0, +0.78 eV at −1 and +1.10 eV at −2. The results include those changes, while the structures are the first cell's. Any other charge takes the change of the nearest one that was repeated, or of that one's earlier structure where the larger cell chose another. Counting from the valence-band top, and with the structures that the larger cell chose, the first cell alone gave (+2/+1) at 0.27 eV; (+1/−1) at 4.12 eV. Not all of that is settled. A still larger cell might move (+2/+1), (+1/0), (0/−1) and the formation energy by up to as much again, either way.", "At a charge of +2, with one unpaired electron and 57% of the atoms' spin on one N, it has 2 N at 1.92 to 2.12 Å and 1 Al at 2.29 Å, and one Al atom has moved 1.1 Å away from it. At a charge of +1, it has 2 N at 1.96 to 2.08 Å and 2 Al at 2.21 to 2.35 Å, and one Al atom has moved 1.2 Å away from it. At a charge of 0, with one unpaired electron and 83% of the atoms' spin on one Au and three N, it has 2 N at 2.07 to 2.53 Å and 3 Al at 2.23 to 2.46 Å, and one Al atom has moved 1.1 Å away from it. At a charge of −1, it has 2 N at 2.14 to 2.51 Å, 3 Al at 2.32 to 2.58 Å and 1 Ga at 2.34 Å, and one Al atom has moved 0.9 Å away from it.", "At a charge of −3 it or the atoms near it can rearrange, but the best such structure that was found misses being stable by 0.62 eV where it comes nearest: it has 2 N at 2.13 to 2.59 Å, 3 Al at 2.23 to 2.54 Å and 1 Ga at 2.50 Å, and one N atom has moved 1.2 Å away from it.", "These energies put the crystal 2 meV per atom above its competing phases of other formulas, which is within the functional's error, so it is taken as level with them, which narrows the chemical potentials' range or fixes them. From its element at 0 K, whatever else that would form, it costs 0.17 eV less.", "At a charge of 0 the defect can capture a hole from the valence-band top, which frees 4.34 eV. The atoms then rearrange, by 42.7 amu^½ Å in mass-weighted distance, and give 1.22 eV to phonons, so the emission peaks at 3.12 eV. That relaxation includes its change of +0.02 eV from the first supercell to the larger one in r²SCAN, since that cell changed the two charges' energies unequally. Of the first supercell's 1.20 eV, 0.25 eV is the correction for the cell's size, mostly for the ions' polarisation beyond it. The motion and its forces are only those within the cell. An atom moves by 1.5 Å or more, even to the nearest copy of the final structure. Any error in HSE06's gap passes into these energies. One pair of parabolas doesn't describe so long a move, so the phonons' energy, the Huang–Rhys factor and the barrier can't be trusted. This isn't the light of a transition within Au's own d or f shells, which wasn't calculated. In our tests of an earlier version of this method in GaN, emission peaks were 0.15 to 0.9 eV too low, or 4 to 26% of its gap.", "Where Au has a partly filled d or f shell, its levels are less sure, since r²SCAN misplaces such a shell.", "At a charge of +2 the last hole lies on the host, is repelled by the defect, and is bound by less than the valence-band top moves from r²SCAN to HSE06, so that charge isn't counted. Whether a charge more positive than +1 is stable isn't known, since that turns on an energy that this method can't give.", "These numbers aren't settled, and are only for information. With the Fermi level at the valence-band top, the formation energy came out at 6.72 eV at a charge of +5, 5.92 eV at +4, 5.61 eV at +3 and 5.18 eV at +2. Counted from the valence-band top, the runs put the level (+2/+1) at 0.62 eV.", "N₂ is taken as no richer than at 1000 K and 1 bar, and all else is at 0 K.", "The charge 0 is stable by only 0.01 eV, which is within this method's error, so it may not be stable at all. HSE06 often makes so wide a gap too narrow, by a few tenths of an eV or, in the widest, by over 2 eV, so levels may lie further from one edge or both than is given, and one just inside the true gap may be missed. The edges' error also passes into the formation energies of charged states, and of those with a shallow or localised carrier.", "The chemical potentials rest on energies at 0 K in r²SCAN, by our DFT code, of the elements, the host and any competing phases, each relaxed within its symmetry and searched for lower magnetic states in small cells. Those phases were picked from lists of known and predicted crystals by earlier calculations and learned potentials' estimates, so one may have been missed. Unmeasured cells that seem to be only the host with a little of the guest weren't counted."], "on HSE06": ["Our DFT code then relaxed the perfect cell and ten of the defect's structures in HSE06, on the same lattice. The perfect cell's atoms moved by up to 0.01 Å, which gained 0.01 eV, and the defect's structures were given the same moves beforehand. The valence-band top and the gap of 5.23 eV are HSE06's by our DFT code for the crystal's own cell, whose atoms were relaxed likewise, but on a k-mesh and with its symmetry kept. That hardly changed the gap.", "A charge of +2 isn't counted, since in r²SCAN the last carrier at +2 lies on the host, and is repelled by the defect.", "At each structure's end our DFT code searched for a lower electronic state, with the net spin free. The atoms were held in that search, so it can miss a state that is lower only once they have moved. For the states that count it found none more than 0.03 eV lower.", "With r²SCAN, VASP also relaxed the states that are stable or nearly so in a larger supercell, of 128 atoms whose images lie 11.8 Å apart, and corrected them likewise. That changed their energies by +0.37 eV at +3, −0.01 eV at +2, +0.34 eV at +1, +0.55 eV at 0, +0.78 eV at −1 and +1.10 eV at −2. HSE06 wasn't run in that cell, and its energies at those charges are given the same changes. A still larger cell might move a level by up to as much again, either way. Any other charge takes the change of the nearest one that was repeated, or of that one's earlier structure where the larger cell chose another.", "As the Fermi level rises through the gap, the defect's charge seems to go from +2 to +1, then −1. (+2/+1) isn't settled, and came out 0.34 eV above the valence-band top and 4.89 eV below the conduction-band bottom. (+1/−1) lies 4.34 eV above the valence-band top and 0.89 eV below the conduction-band bottom. It takes more than one electron at once, but there the charge 0 lies 0.07 eV higher, so near that a negative U isn't shown.", "Counting from the valence-band top, the study from r²SCAN's energies, in the same gap, has (+2/+1) at 0.62 eV; (+1/0) at 4.34 eV; (0/−1) at 4.34 eV. Not all of that study's levels are settled.", "At a charge of +2, with one unpaired electron and 57% of the atoms' spin on one N, it has 2 N at 1.90 to 2.10 Å and 1 Al at 2.30 Å, and one Al atom has moved 1.1 Å away from it. At a charge of +1, it has 2 N at 1.95 to 2.06 Å and 2 Al at 2.22 to 2.36 Å, and one Al atom has moved 1.2 Å away from it. At a charge of −1, it has 2 N at 2.12 to 2.48 Å, 2 Al at 2.32 to 2.36 Å and 1 Ga at 2.33 Å, and one Al atom has moved 0.9 Å away from it.", "At a charge of −3 it can rearrange, but the best such structure that was found misses being stable by 0.60 eV where it comes nearest: it has 2 N at 2.11 to 2.57 Å, 3 Al at 2.25 to 2.56 Å and 1 Ga at 2.49 Å, and one N atom has moved 1.2 Å away from it.", "The defect's own relaxation in HSE06 gained 0.06 eV at +5, 0.04 eV at +4, 0.03 eV at +3, 0.04 eV at +2, 0.02 eV at +1, 0.02 eV at 0, 0.02 eV at −1, 0.02 eV at −2 and 0.03 eV at −3.", "The following capture's numbers are only for information, and aren't settled, since one of its two states isn't counted as stable. At a charge of −1 the defect can capture a hole from the valence-band top, which frees 4.27 eV. The atoms then rearrange, by 36.6 amu^½ Å in mass-weighted distance, and give 1.27 eV to phonons, so the emission peaks at 3.00 eV. That relaxation includes its change of +0.05 eV from the first supercell to the larger one in r²SCAN, since that cell changed the two charges' energies unequally. Of the first supercell's 1.22 eV, 0.23 eV is the correction for the cell's size, mostly for the ions' polarisation beyond it. The motion and its forces are only those within the cell. An atom moves by 1.5 Å or more, even to the nearest copy of the final structure. Any error in HSE06's gap passes into these energies. So this capture's relaxation probably includes a step from one well to another, which one pair of parabolas doesn't describe, and no phonon energy, Huang–Rhys factor, barrier or width is given. This capture is at the level (0/−1), 4.27 eV above the valence-band top and 0.96 eV below the conduction-band bottom. That isn't among the levels above, since the state at a charge of 0 misses being stable by 0.07 eV where it comes nearest. In that state, with one unpaired electron and 68% of the atoms' spin on one Au and three N, it has 1 N at 2.06 Å and 3 Al at 2.23 to 2.46 Å, and one Al atom has moved 1.1 Å away from it.", "Where Au has a partly filled d or f shell, its levels are less sure, since its starting structures and spins come from semilocal functionals, and a hybrid too can misplace such a shell.", "HSE06 often makes so wide a gap too narrow, by a few tenths of an eV or, in the widest, by over 2 eV, so levels may lie further from one edge or both than is given, and one just inside the true gap may be missed.", "The search can miss holes that are trapped on separate anions, and the hybrid was given a further start for them only where its notes say so, on one choice of atoms. So a state with several holes may lie lower than any here, by some tenths of an eV or more, which would move or add levels on the valence band's side."], "on DD-RSH-CAM": ["Our DFT code then relaxed the perfect cell and ten of the defect's structures in DD-RSH-CAM, on the same lattice. The perfect cell's atoms moved by up to 0.01 Å, which gained 0.00 eV, and the defect's structures were given the same moves beforehand. The valence-band top and the gap of 5.99 eV are DD-RSH-CAM's by our DFT code for the crystal's own cell, whose atoms were relaxed likewise, but on a k-mesh and with its symmetry kept. That hardly changed the gap. DD-RSH-CAM's share of exact exchange falls from 100% at short range to 23% at long range, which is the inverse of the crystal's electronic permittivity, and is half way between at 0.3 Å.", "A charge of +3 or +2 isn't counted, since in r²SCAN the last carrier at +2 lies on the host, and is repelled by the defect.", "At each structure's end our DFT code searched for a lower electronic state, with the net spin free. The atoms were held in that search, so it can miss a state that is lower only once they have moved. For the states that count it found none more than 0.03 eV lower.", "With r²SCAN, VASP also relaxed the states that are stable or nearly so in a larger supercell, of 128 atoms whose images lie 11.8 Å apart, and corrected them likewise. That changed their energies by +0.37 eV at +3, −0.01 eV at +2, +0.34 eV at +1, +0.55 eV at 0, +0.78 eV at −1 and +1.10 eV at −2. DD-RSH-CAM wasn't run in that cell, and its energies at those charges are given the same changes. A still larger cell might move a level by up to as much again, either way. Any other charge takes the change of the nearest one that was repeated, or of that one's earlier structure where the larger cell chose another.", "As the Fermi level rises through the gap, the defect's charge seems to go from +3 to +2, then +1, then −1. (+3/+2) isn't settled, and came out 0.00 eV above the valence-band top and 5.98 eV below the conduction-band bottom. (+2/+1) isn't settled, and came out 0.83 eV above the valence-band top and 5.15 eV below the conduction-band bottom. (+1/−1) lies 4.98 eV above the valence-band top and 1.01 eV below the conduction-band bottom. It takes more than one electron at once (negative U), and there the charge 0 lies 0.12 eV higher.", "Counting from the valence-band top, the study from r²SCAN's energies, in HSE06's gap of 5.2 eV, has (+2/+1) at 0.62 eV; (+1/0) at 4.34 eV; (0/−1) at 4.34 eV. That puts (+2/+1) 4.61 eV, (+1/0) 0.89 eV and (0/−1) 0.89 eV below HSE06's conduction-band bottom. Not all of that study's levels are settled.", "At a charge of +3, with two unpaired electrons and 60% of the atoms' spin on one Au and two N, it has 6 N at 2.17 to 2.55 Å and 4 Al at 2.50 to 2.56 Å, and 2 Al atoms have moved 1.0 Å away from it. At a charge of +2, with one unpaired electron and 62% of the atoms' spin on one N, it has 2 N at 1.91 to 2.10 Å and 1 Al at 2.29 Å, and one Al atom has moved 1.1 Å away from it. At a charge of +1, it has 2 N at 1.95 to 2.06 Å and 2 Al at 2.22 to 2.36 Å, and one Al atom has moved 1.2 Å away from it. At a charge of −1, it has 2 N at 2.12 to 2.50 Å, 2 Al at 2.32 to 2.37 Å and 1 Ga at 2.34 Å, and one Al atom has moved 0.9 Å away from it.", "At a charge of −3 it can rearrange, but the best such structure that was found misses being stable by 0.47 eV where it comes nearest: it has 2 N at 2.12 to 2.57 Å, 3 Al at 2.24 to 2.57 Å and 1 Ga at 2.49 Å, and one N atom has moved 1.2 Å away from it.", "The defect's own relaxation in DD-RSH-CAM gained 0.07 eV at +5, 0.05 eV at +4, 0.04 eV at +3, 0.05 eV at +2, 0.02 eV at +1, 0.03 eV at 0, 0.03 eV at −1, 0.03 eV at −2 and 0.04 eV at −3.", "The following capture's numbers are only for information, and aren't settled, since one of its two states isn't counted as stable. At a charge of −1 the defect can capture a hole from the valence-band top, which frees 4.86 eV. The atoms then rearrange, by 36.6 amu^½ Å in mass-weighted distance, and give 1.24 eV to phonons, so the emission peaks at 3.62 eV. That relaxation includes its change of +0.05 eV from the first supercell to the larger one in r²SCAN, since that cell changed the two charges' energies unequally. Of the first supercell's 1.19 eV, 0.23 eV is the correction for the cell's size, mostly for the ions' polarisation beyond it. The motion and its forces are only those within the cell. An atom moves by 1.5 Å or more, even to the nearest copy of the final structure. Any error in DD-RSH-CAM's gap passes into these energies. So this capture's relaxation probably includes a step from one well to another, which one pair of parabolas doesn't describe, and no phonon energy, Huang–Rhys factor, barrier or width is given. This capture is at the level (0/−1), 4.86 eV above the valence-band top and 1.13 eV below the conduction-band bottom. That isn't among the levels above, since the state at a charge of 0 misses being stable by 0.12 eV where it comes nearest. In that state, with one unpaired electron and 69% of the atoms' spin on one Au and three N, it has 2 N at 2.06 to 2.51 Å and 3 Al at 2.23 to 2.47 Å, and one Al atom has moved 1.1 Å away from it.", "Where Au has a partly filled d or f shell, its levels are less sure, since its starting structures and spins come from semilocal functionals, and a hybrid too can misplace such a shell. That near the valence-band top, and at so high a charge, (+3/+2) may not lie in the gap at all, given the error of the correction for the cell's size.", "The search can miss holes that are trapped on separate anions, and the hybrid was given a further start for them only where its notes say so, on one choice of atoms. So a state with several holes may lie lower than any here, by some tenths of an eV or more, which would move or add levels on the valence band's side."]}, "run_times": ["HSE06 single point, with a search for lower states, in our DFT code, 2 runs (64 to 65 atoms): 99 to 116 s each on 8 vCPUs (AMD EPYC).", "HSE06 relaxation, with a search for lower states, in our DFT code, 11 runs (64 to 65 atoms): 53 to 885 s each on 8 vCPUs (AMD EPYC, Intel Xeon).", "HSE06 band edges of the host in our DFT code (16 atoms): 16 s on 16 vCPUs (AMD EPYC).", "HSE06 relaxation of the host's own cell in our DFT code (16 atoms): 155 s on 8 vCPUs (Intel Xeon).", "HSE06 band edges of the host in our DFT code (16 atoms): 84 s on 8 vCPUs (Intel Xeon).", "DD-RSH-CAM single point, with a search for lower states, in our DFT code, 2 runs (64 to 65 atoms): 124 to 562 s each on 8 vCPUs (AMD EPYC, Intel Xeon).", "DD-RSH-CAM relaxation, with a search for lower states, in our DFT code, 11 runs (64 to 65 atoms): 70 to 979 s each on 8 vCPUs (AMD EPYC, Intel Xeon).", "DD-RSH-CAM band edges of the host in our DFT code (16 atoms): 28 s on 16 vCPUs (AMD EPYC).", "DD-RSH-CAM relaxation of the host's own cell in our DFT code (16 atoms): 94 s on 8 vCPUs (AMD EPYC).", "DD-RSH-CAM band edges of the host in our DFT code (16 atoms): 79 s on 8 vCPUs (AMD EPYC).", "HSE06 single point of a reference in our DFT code (1 atoms): 36 s on 8 vCPUs (AMD EPYC).", "r²SCAN single point, with a search for lower states, in our DFT code, 5 runs (64 to 65 atoms): 20 to 83 s each on 8 vCPUs (AMD EPYC, Intel Xeon).", "r²SCAN single point of a reference in our DFT code (1 atoms): 6 s on 8 vCPUs (Intel Xeon).", "G₀W₀ of the host in our DFT code (16 atoms): 24 s on 16 vCPUs (AMD EPYC).", "G₀W₀ of a doped supercell in our DFT code, 2 runs (65 atoms): 109 to 110 s each on 16 vCPUs (Intel Xeon)."]}